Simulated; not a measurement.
{"formula": "Ti3Rh4Si", "space_group": "Pmma", "property": "electric field gradients and quadrupole couplings", "method": {"name": "r²SCAN", "program": "dft", "known_error": "In our tests on 74 crystals, none a known magnet or with a U, 83 quadrupole couplings lay typically 10% from the measured ones, but small ones can be far off, and in four salts with nearly degenerate d orbitals Fe's Mössbauer splittings were mostly 1.6 to 3 times too large."}, "notes": ["The gradients are for atoms at rest. Vzz is the tensor's principal value of largest size. A coupling is the size of eQVzz/h, for the isotope's tabulated quadrupole moment Q (Stone, IAEA, INDC(NDS)-0833, 2021). A site's number counts its element's sites in the structure's order.", "The gradients are those of the magnetic state, whose order, uneven filling of the orbitals or slight distortion can give a site a gradient or an asymmetry that the structure's symmetry forbids. Where it makes a site's atoms differ, the largest is given. An NQR line leaves out the hyperfine field of that order, which would split it."], "caution": "Some of these results are doubtful; see the notes after them.", "values": {"sites": {"Ti1": {"Vzz_1e21_V_per_m2": 3.03, "asymmetry": 0.62, "Vzz_axis": "along b (towards a neighbouring Si)", "isotope": "49Ti", "quadrupole_coupling_size_MHz": 18.1, "highest_NQR_line_MHz": 3.72}, "Ti2": {"Vzz_1e21_V_per_m2": 0.37, "asymmetry": 0.14, "Vzz_axis": "along b (towards a neighbouring Ti)", "isotope": "49Ti", "quadrupole_coupling_size_MHz": 2.22, "highest_NQR_line_MHz": 0.474}, "Ti3": {"Vzz_1e21_V_per_m2": -2.44, "asymmetry": 0.1, "Vzz_axis": "along b (towards a neighbouring Ti)", "isotope": "49Ti", "quadrupole_coupling_size_MHz": 14.6, "highest_NQR_line_MHz": 3.12}, "Rh1": {"Vzz_1e21_V_per_m2": 5.38, "asymmetry": 0.35}, "Rh2": {"Vzz_1e21_V_per_m2": 3.59, "asymmetry": 0.49}, "Si": {"Vzz_1e21_V_per_m2": -0.61, "asymmetry": 0.67}}}, "structure": {"cell": {"a": 8.799, "b": 5.702, "c": 4.527}, "sites": [["Ti", "2a", 0, 0, 0], ["Ti", "2e", 0.25, 0, 0.4445], ["Ti", "2f", 0.25, 0.5, 0.4155], ["Rh", "4h", 0, 0.2514, 0.5], ["Rh", "4k", 0.25, 0.2562, 0.9177], ["Si", "2b", 0, 0.5, 0]], "relaxed_in": "r²SCAN", "starting_structure": "a calculated one from the Alexandria database"}, "ground_state": {"method": "r²SCAN", "program": "dft", "energy_above_hull_meV_per_atom": 90, "magnetic_order": "antiferromagnetic", "kind_of_order_is_decided_in_this_method": false}, "notes_on_the_results": {"notes": ["At Ti2, a coarser mesh of k-points changes the gradient by 9%.", "At Rh1, Rh2 and Si, a coarser mesh of k-points may change the gradient by up to a quarter, or by 0.04 × 10²¹ V/m² where it is small.", "The remaining notes are on the crystal's structure and ground state.", "The magnetic order is undecided, since the lowest states are too close to rank with confidence. Only some starts reach its moments, and DFT often gives such a metal moments that the real one lacks, so this one's may not be real."]}, "run_times": {"this_property": ["r²SCAN single point with electric field gradients, 2 runs (32 atoms, spin-polarised): 56 s (128 k-points) and 80 s (224 k-points) on 16 vCPUs (AMD EPYC)."]}}